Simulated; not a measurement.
{"formula": "Tb2S3", "space_group": "Pnma", "property": "point defect", "of": {"defect": "Mg on Tb's site", "site": ["Tb", "4c", 0.01, 0.25, 0.1866]}, "method": {"name": "DD-RSH-CAM supercell at one k-point, with the atoms held where r²SCAN left them after a search in PBEsol, and corrected for its size", "program": "VASP 6.6.1, with our DFT code for the band gap and the permittivities, and pydefect 0.10.1 for the correction", "known_error": "Four deep acceptors' levels were 0.4 to 1.2 eV deeper than measured."}, "notes": ["Charges from +1 to −1 were calculated, in a supercell of 60 atoms whose images lie 10.5 Å apart. There, at one mean-value k-point, away from Γ, VASP relaxed eleven defect structures with PBEsol, and then, with r²SCAN, the best at each charge that the defect held. A relaxation stops, often at its first step in the second functional, once it is predicted to gain under 4 meV more in the first or 8 meV in the second, and that gain is counted. One that runs out of steps may have up to 50 meV left. The size correction (after Kumagai and Oba) uses a static permittivity of 16.9 to 18.4 by axis. Of two sites it is on the one that is lowest at a charge of −1, by 0.06 eV in PBEsol. Its other charges were started only there, and on another site its levels may differ.", "This Mg has no valence electron left to give once the defect's charge is −1, so at +1 the further holes are on the host's atoms. Only the nearest neighbours are listed, so longer bonds may be left out.", "The remaining notes are on the crystal's structure and ground state.", "Tb is calculated as trivalent, with its 4f electrons held in the core, so their moment and levels are left out. Its PAW file is pslibrary's, regenerated with an added f projector that was set by agreement with VASP."], "values": {"host_band_gap_eV": 1.49, "stable_charges": [1, -1], "transition_levels": [{"charges": "+1/-1", "above_valence_band_eV": 0.58, "below_conduction_band_eV": 0.91}]}, "structure": {"cell": {"a": 10.676, "b": 3.886, "c": 10.503}, "sites": [["Tb", "4c", 0.01, 0.25, 0.1866], ["Tb", "4c", 0.1919, 0.25, 0.504], ["S", "4c", 0.1193, 0.25, 0.9444], ["S", "4c", 0.2724, 0.25, 0.1961], ["S", "4c", 0.454, 0.25, 0.8731]], "relaxed_in": "r²SCAN", "starting_structure": "a calculated one from the Materials Project"}, "ground_state": {"method": "r²SCAN", "program": "our DFT code", "energy_above_hull_meV_per_atom": 0, "magnetic_order_without_4f_moments": "none"}, "notes_on_the_results": {"notes": ["VASP then ran DD-RSH-CAM on three of the defect's structures and on the perfect cell, with the atoms held. Those are the states that were stable in r²SCAN or might become so, and the hybrid hasn't tested any other charge. The valence-band top is the perfect cell's highest level, moved by r²SCAN's step from its k-point to the true top, and the gap of 1.5 eV is DD-RSH-CAM's by our DFT code. The 4f electrons of Tb are held in the core, so any band edge, level or trapping that they would bring is left out. DD-RSH-CAM's share of exact exchange falls from 100% at short range to 14% at long range, which is the inverse of the crystal's electronic permittivity, and is half way between at 0.4 Å.", "As the Fermi level rises through the gap, the defect's charge goes from +1 to −1. (+1/−1) lies 0.58 eV above the valence-band top and 0.91 eV below the conduction-band bottom. It takes more than one electron at once (negative U), and there the charge 0 lies 0.12 eV higher.", "Counting from the valence-band top, the study from r²SCAN's energies, in HSE06's gap of 1.3 eV, has (+1/0) at 0.34 eV; (0/−1) at 0.41 eV. That puts (+1/0) 0.99 eV and (0/−1) 0.92 eV below HSE06's conduction-band bottom. That study's energy at a charge of 0 isn't plain r²SCAN's, whose self-interaction tends to spread a carrier. The trapped hole's energy is taken from its orbital, as calculated in the same structure without that carrier.", "At a charge of −1, it has 7 S at 2.62 to 3.05 Å, where Tb had 7 S at 2.75 to 2.82 Å. At a charge of +1, it has 6 S at 2.42 to 2.90 Å, where Tb had 7 S at 2.75 to 2.82 Å (of which 1 S is now 3.36 Å away), and lies 0.5 Å off the site, and one S atom has moved 1.3 Å towards the defect's site, and two S have formed a bond of 2.12 Å.", "With self-interaction taken out, the study in r²SCAN traps a hole 0.41 eV from the valence-band top, at a charge of 0. Methods can differ by half an eV or more on such a carrier, even on one structure.", "The remaining notes are on the crystal's structure and ground state.", "At its size, the gap in r²SCAN is typically 20 to 40% too narrow, by our tests, and can be under half the real one."]}, "run_times": {"this_property": ["Our DFT code, r²SCAN DFPT permittivity and Born charges with their ground state (20 atoms, 72 k-points, 432-point k-mesh for the field's response in a reduced basis): 5.8 min on 16 vCPUs (AMD EPYC).", "Our DFT code, RPA@r²SCAN dielectric matrix at one q-point with its ground state (20 atoms, 2 k-points, 1,818 empty bands, 150 eV screening cutoff): 2.0 min on 16 vCPUs (Intel Xeon).", "Our DFT code, DD-RSH-CAM single point (20 atoms, 32 k-points): 2.7 min on 32 vCPUs (Intel Xeon).", "Our DFT code, r²SCAN single point (20 atoms, 24 k-points): 10 s on 4 vCPUs (AMD EPYC).", "Our DFT code, HSE06 single point (20 atoms, 32 k-points): 84 s on 32 vCPUs (AMD EPYC).", "Our DFT code, r²SCAN single point with band energies (20 atoms, 48 k-points, bands at 4 k-points): 20 s on 4 vCPUs (AMD EPYC).", "Our DFT code, r²SCAN DFPT Γ-point phonons, permittivity and Born charges with their ground state (20 atoms, 72 k-points, 432-point k-mesh for the field's response in a reduced basis): 13 min on 16 vCPUs (AMD EPYC).", "pydefect, finite-size charge corrections, 21 runs: 2 to 5 s each on 4 vCPUs, summing to 65 s.", "Its runs, timed or not, include those on the perfect crystal, and the semilocal search for the defect's structures."]}}